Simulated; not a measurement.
{"formula": "YAlSe3", "space_group": "Ama2", "property": "orbital make-up of the electronic states", "method": {"name": "r²SCAN+rVV10, with Löwdin's projections of the states", "program": "our DFT code", "known_error": "In our tests on 61 crystals, our DFT code and VASP agreed within 0.05 eV on a centre and 1 point on a share nine times in ten, but another choice of orbitals often changes a share by 10 to 60% of itself, and typically moves a centre by 0.1 eV, or by 0.3 for an early metal's d and 0.7 for a metal's p."}, "notes": ["Our DFT code projects the states on free atoms' orbitals, made orthogonal by Löwdin's method, and our own script averages over energy, so counts and shares are approximate.", "A shell's centre is the mean energy of the middle 80% of its filled states, over all its element's atoms, and its marks are the means around their 10% and 90% points. Its count includes its share of the bonds, so a formally empty shell has one too.", "Energies are from the valence-band top, and states are counted down to −17 eV. A shell may have gaps between its marks, so its centre is a mean and needn't be a level. Weight in a distant band can pull a mark far out, and the centre too.", "The shares of the highest filled and the lowest empty state are means over any states that are degenerate with them. Those within 0.3 eV can differ, since a flatter band nearby can outweigh that state.", "The rest of the states lies in shells that aren't named, such as most elements' outer s, or in no orbital, as between the atoms. Most metals' empty p shells aren't projected on, so their neighbours' counts and shares take in part of that weight.", "The d shell of Y is wide enough to take in part of the neighbours' states, so its weight in the filled states can be too high.", "These states are calculated without spin–orbit coupling, which would split Se 4p.", "The remaining notes are on the crystal's structure and ground state.", "The gap in r²SCAN+rVV10 is typically 20 to 30% too narrow, by our tests."], "caution": "The crystal's structure or ground state is in some doubt; see the notes after the results.", "values": {"filled_shells": {"Y 4d": {"electrons_per_atom": 1.7, "centre_eV": null, "lower_mark_eV": null, "upper_mark_eV": -0.8}, "Al 3p": {"electrons_per_atom": 1.6, "centre_eV": null, "lower_mark_eV": null, "upper_mark_eV": -1.7}, "Se 4p": {"electrons_per_atom": 4.7, "centre_eV": -1.79, "lower_mark_eV": -3.8, "upper_mark_eV": -0.6}}, "shares_within_0.3_eV_of_the_valence_band_top_percent": {"Se 4p": 92, "Y 4d": 4, "Al 3p": 1, "the rest": 4}, "shares_within_0.3_eV_of_the_conduction_band_bottom_percent": {"Y 4d": 64, "Se 4p": 8, "Al 3p": 7, "the rest": 21}, "shares_of_the_highest_filled_state_percent": {"Se 4p": 97, "Y 4d": 1, "the rest": 2}, "shares_of_the_lowest_empty_state_percent": {"Y 4d": 57, "Se 4p": 10, "Al 3p": 8, "the rest": 25}}, "structure": {"cell": {"a": 4.005, "b": 21.856, "c": 6.589}, "sites": [["Y", "4b", 0.25, 0.1692, 0], ["Al", "4b", 0.25, 0.3805, 0.0677], ["Se", "4b", 0.25, 0.0718, 0.7078], ["Se", "4b", 0.25, 0.2807, 0.2311], ["Se", "4b", 0.25, 0.3914, 0.7138]], "relaxed_in": "r²SCAN+rVV10", "starting_structure": "a calculated one from the Alexandria database"}, "ground_state": {"method": "r²SCAN+rVV10", "program": "our DFT code", "energy_above_hull_meV_per_atom": 35, "magnetic_order": "none"}, "notes_on_the_results": {"notes": ["Part of Y 4d lies far down, among the s bands, which pull its lower mark down to −10.8 eV, and can pull its centre too, which comes out at −2.84 eV, so neither is given as a value.", "Part of Al 3p lies far down, among the s bands, which pull its lower mark down to −12.1 eV, and can pull its centre too, which comes out at −5.40 eV, so neither is given as a value.", "The remaining notes are on the crystal's structure and ground state.", "Another structure of this formula, one from Alexandria in space group Pm, lies 10 meV per atom below the crystal."]}, "run_times": {"this_property": ["Our DFT code, r²SCAN+rVV10 single point with density of states (10 atoms, 96 k-points, 1,134-point k-mesh for the density of states): 46 s on 16 vCPUs (AMD EPYC)."]}}